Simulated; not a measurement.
{"formula": "Rb2Pb2USe6", "space_group": "C2/m", "property": "refractive index and optical absorption", "method": {"name": "r²SCAN+rVV10 by independent particles, moved to HSE06's gap, without excitons, local fields, phonons or spin–orbit coupling", "program": "dft", "known_error": "In our tests on 54 crystals with direct gaps over 1.2 eV, it missed the refractive index measured below the gap by 3% on average, while Abbe numbers were about a quarter too high, and absorption near the edge was often only half the measured."}, "notes": ["The onsets share the error of HSE06's gap. In our three tests on gaps that end in an empty f level, HSE06 without spin–orbit coupling lay 0 to 1.1 eV above the measured optical gap.", "Coordinates of k are in the reciprocal axes of the conventional cell.", "The remaining notes are on the crystal's structure and ground state.", "Without spin–orbit coupling, the gap in r²SCAN+rVV10 of a compound of Pb, Bi or Po can be far wider than the real one, as it is in PbTe and Bi₂Te₃.", "With spin–orbit coupling a gap in r²SCAN+rVV10 is usually too narrow, so it needn't be nearer the real one than the gap without."], "caution": "Some of these results are doubtful; see the notes after them.", "structure": {"cell": {"a": 7.479, "b": 12.741, "c": 8.306, "beta": 108.73}, "sites": [["Rb", "4g", 0, 0.1786, 0], ["Pb", "4h", 0, 0.3317, 0.5], ["U", "2c", 0, 0, 0.5], ["Se", "4i", 0.2244, 0, 0.3034], ["Se", "8j", 0.2219, 0.1493, 0.699]], "relaxed_in": "r²SCAN+rVV10", "starting_structure": "a calculated one from the Alexandria database"}, "values": {"refractive_index_at_long_wavelengths": 2.56, "electronic_permittivity": 6.57, "refractive_index_at_589_nm": 3.05, "refractive_index_at_589_nm_by_polarisation": {"perpendicular to the ab plane": 2.48, "along a": 3.25, "along b": 3.33}, "birefringence_at_long_wavelengths": 0.4, "birefringence_at_589_nm": 0.854, "abbe_number": null, "onset_of_direct_absorption_at_1_per_μm_eV": 2.23, "onset_above_band_gap_eV": 0.52, "onset_of_direct_absorption_at_10_per_μm_eV": 2.38, "direct_absorption_at_589_nm_per_μm": 0.18, "efficiency_of_an_ideal_solar_cell_0.5_μm_thick_by_direct_absorption_percent": 14.1}, "ground_state": {"method": "r²SCAN+rVV10", "program": "dft", "energy_above_hull_meV_per_atom": 50, "magnetic_order": "none"}, "notes_on_the_results": {"notes": ["Every transition is moved up by 0.95 eV, which makes the least direct gap 1.81 eV, as in HSE06. The band gap in HSE06 is 1.71 eV, and without phonons nothing is absorbed between the two.", "The transition across r²SCAN+rVV10's least direct gap, at the zone-boundary point k = (0, 0, 0.5), is forbidden or nearly so: its Kane energy 2|p|²/m is under 0.01 eV. The first transition at that point whose mean Kane energy is 1 eV or more lies 2.78 eV higher.", "Direct absorption that is under 1 per μm, but can still matter in a thick piece, begins at the least direct gap of 1.81 eV.", "Some polarisation reaches 1 per μm at 2.20 eV, and at 2.37 eV all of them do, a spread of 0.17 eV. The first polarisation lies along b and the last perpendicular to the ab plane, 90° apart.", "Up to 9 eV, the mean ε₂, smoothed by 0.1 eV, has peaks of 6.1 at 3.0 eV, 14 at 5.1 eV and 8.4 at 6.4 eV.", "Light of 589 nm lies above the direct gap, so the index there is the real part of a complex one, which we haven't tested and which can change fast with the wavelength. The mean index rises by 0.0975 from 656 to 486 nm, for an Abbe number of 21.1, which doesn't count, since the crystal absorbs at or near those wavelengths.", "Sunlight (AM1.5G) offers 22.1 mA/cm² above the band gap of 1.71 eV, of which a film 500 nm thick on a mirror, with no reflection at its front, absorbs 11.0 by direct transitions. With only the radiative loss of a perfect absorber with that gap, a film's efficiency would be 14.1%. That is as uncertain as the absorption near the edge.", "The shift exceeds the gap that it corrects, so the strength of the absorption near the edge is uncertain. With an empty 5f shell, the real absorption can begin far under HSE06's gap. UO₃'s begins about 1 eV under it (Wei et al., Chem. Sci. 16, 6744, 2025), and uranyl salts absorb from 2.5 eV (Skrodzki et al., Sci. Rep. 8, 11629, 2018), though our HSE06 gives UO₂F₂ a gap of 5.0 eV. If p, d or f levels of Pb and uranium form a band edge, spin–orbit coupling mixes them, which can brighten a weak or forbidden transition, though not one that parity forbids, and can shrink the spread between polarisations. r²SCAN+rVV10 misplaces the f levels of uranium, so the transitions from or to them are unreliable.", "Spin–orbit coupling, which is left out, narrows the least direct gap by 0.28 eV, and may move the onsets by as much. The absorption at 589 nm could then be much stronger."]}, "run_times": {"this_property": ["HSE06 single point with band energies (11 atoms, 45 k-points, bands at 7 k-points): 10 min on 16 vCPUs (Intel Xeon).", "r²SCAN+rVV10 single point with independent-particle optics (11 atoms, 100 k-points, 155 bands, k·p interpolation between the k-points): 38 s on 16 vCPUs (Intel Xeon).", "r²SCAN+rVV10 single point with independent-particle optics (11 atoms, 100 k-points, 1 k-point for the optics, 31 empty bands): 35 s on 16 vCPUs (Intel Xeon).", "Together these used 3.1 vCPU-hours."]}}